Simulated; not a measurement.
{"step": "AlI2* → AlI* + I*", "face": "Mo(321)", "about": "Part of a network of reactions for the thermal atomic layer deposition of Mo on itself. The slab was cut from the crystal at rev-vdW-DF2's lattice (a = 3.149 Å), and is 8.2 Å thick, with its lowest 45% of atoms held. It has narrow (110) terraces, between close-packed steps. In rev-vdW-DF2's tests of this slab with Cl, CO and an adatom, a finer k-mesh than the energies' moved an energy of adsorption by up to 0.02 eV (0.9%), a wider cell (where the site was the same) by 0.010 eV (0.5%), and more held layers by 0.007 eV (0.4%), where the percentages are of those energies' mean size.", "method": "Plane-wave PAW DFT in our DFT code. rev-vdW-DF2 made the structures and vibrations, from starts that learned potentials proposed, and r²SCAN+rVV10, optB88-vdW and RPBE are single points on those structures. optB88-vdW is close kin to rev-vdW-DF2, so their agreement shows little, and RPBE has no dispersion, so it binds large fragments too weakly. A star marks what is adsorbed. Each fragment is alone in its cell on a clean face, where a film that grows is crowded and rough. Energies are electronic, with no zero-point energy unless they say so. The slab is Mo66, with its lowest 30 atoms held, in a cell of 1.11 nm² by 25 Å, with a dipole correction. Its k-mesh is 2×2 shifted for structures and 3×3 for energies, which are extrapolated from a Gaussian smearing of 0.2 eV. Each energy had a search for lower electronic states. rev-vdW-DF2's also tested for a magnet, and the other methods have spin only where it found one. Wavenumbers are with the slab held still, so by the reduced mass the stretch of a bond to one of its atoms is too low, by up to about half where that atom is much the lighter. Reactants and products are each at their lowest found, and apart, from runs that aren't among those timed here. Atoms count as bonded within 1.22 times the sum of their covalent radii plus 0.1 Å, and hollows of different stacking aren't told apart.", "search": "The learned potential PET-MAD began 18 scans and 40 guesses with the bonds half made, and refined the lowest, which it also tried at 24 other places. Another learned potential climbed from 32 copies of the lowest tops. DFT tried 3 of the lowest paths, and a lower one may exist. Moves between sites and conformers are taken to be faster than the step. One calculator jumped between all these structures, which is the likely cause of any warning on its trajectory's energy.", "known_errors": ["Against 15 barriers of small molecules on Ru, Rh, Ir and NiAl, derived from measurements (three are those of functionals that match molecular beams, one of them RPBE), the mean absolute error was 0.41 eV (46% of the mean size) in rev-vdW-DF2, 0.50 (55%) in r²SCAN+rVV10, 0.35 (39%) in optB88-vdW and 0.16 (18%) in RPBE. On average rev-vdW-DF2 put the 7 from the gas 0.56 eV (77%) too low, the 5 splittings on the surface 0.29 eV (31%) too low and the 3 recombinations 0.28 eV (22%) too high. In rev-vdW-DF2, 29 differences between them of over 0.2 eV (0.87 on average) were 58% off, and 86% had the right sign. So rev-vdW-DF2 missed our pass mark (0.2 eV and 25%, with differences under 50% off and 85% right in sign). RPBE met it. Trends between faces are barely tested. No measured case had a halogen, a precursor or a large ligand, or was on Mo or a silicide.", "In all 26 whole reactions that were checked against tabulated enthalpies (of metal halides, carbonyls and RuO₄), all four methods put the way from the gaseous precursor to the film too far uphill, by a mean 1.6 to 1.9 eV a molecule (47% to 57% of the mean size). Their spread doesn't show this error, and how it's shared among the steps is unknown.", "A random 162 steps were searched again on PET-MAD alone, about three times as hard and from another seed. In rev-vdW-DF2 its top was over 0.1 eV lower (about 14% of a typical barrier) in 24, and that much higher in 11. Only 10 of the lower ones were converged saddles that lead to the products, and those were at most 0.5 eV lower.", "As a test of the program alone, VASP made r²SCAN+rVV10 single points on the same structures for 1099 steps of smaller fragments without spin. Its barriers differed from our DFT code's by a mean 0.004 eV (0.6% of their mean size), and by at most 0.03."], "outcome": "On the lowest proposed path DFT found no saddle, and its start relaxed straight to the products. The top is no stationary point: DFT relaxed it with its reacting coordinates held where PET-MAD's path was highest, and with springs on any other bond within the adsorbate that was about to part.", "top_above_the_reactants_eV": {"rev-vdW-DF2": -0.06, "r²SCAN+rVV10": -0.01, "optB88-vdW": -0.08, "RPBE": 0.02, "range": "0.10 eV, of values near zero (0.07 eV without RPBE)"}, "reaction_energy_eV": {"rev-vdW-DF2": -1.75, "r²SCAN+rVV10": -1.91, "optB88-vdW": -1.66, "RPBE": -1.49, "range": "0.42 eV, 25% of their mean size (0.25 eV without RPBE)", "signs": "agree"}, "rates": {"about": "By transition-state theory, at kT/h over the highest in free energy of the top and the two sides, with no tunnelling, diffusion or count of equivalent paths. Where two fragments meet, a constant is per site, and is to be multiplied by both coverages. The adsorbate's atoms vibrate harmonically on a rigid slab, with imaginary modes and those under 50 cm⁻¹ raised to that, which understates the entropy of what is loosely bound.", "°C": [200, 300, 400], "forward": {"rev-vdW-DF2_zero_point_change_to_the_top_eV": 0.0, "rev-vdW-DF2_prefactor_over_the_top_at_300_°C_per_s": "8.6e+11", "log10_rate_constant_per_s": {"rev-vdW-DF2": [12.6, 12.5, 12.4], "r²SCAN+rVV10": [12.0, 12.0, 12.0], "optB88-vdW": [12.7, 12.6, 12.5], "RPBE": [11.8, 11.8, 11.8], "range": [0.9, 0.8, 0.7], "range_without_RPBE": [0.7, 0.6, 0.5]}}, "backward": {"rev-vdW-DF2_zero_point_change_to_the_top_eV": -0.01, "rev-vdW-DF2_prefactor_over_the_top_at_300_°C_per_s": "2.6e+12", "log10_rate_constant_per_s": {"rev-vdW-DF2": [-5.6, -2.4, -0.2], "r²SCAN+rVV10": [-7.8, -4.3, -1.8], "optB88-vdW": [-4.4, -1.5, 0.6], "RPBE": [-3.6, -0.8, 1.2], "range": [4.2, 3.5, 3.0], "range_without_RPBE": [3.4, 2.8, 2.4]}}}, "in_rev-vdW-DF2": {"apart": {"AlI2*": "Al to 3 Mo; I to 3 Mo", "AlI*": "Al to 6 Mo; I to 2 Mo", "I*": "I to 3 Mo"}, "along_the_path": {"top": {"eV_against_the_top_on_the_structures_mesh": 0.0, "parting_Al1–I2_Å": 4.2, "bonded": "Al to 4 Mo; I to 3 Mo"}, "after": {"eV_against_the_top_on_the_structures_mesh": -0.11, "parting_Al1–I2_Å": 3.64, "bonded": "Al to 4 Mo; I to 2 Mo"}}, "at_the_top": {"bonds_to_the_slab_Å": {"Al1–Mo(s)": [2.58, 2.67, 2.92, 3.1], "I2–Mo(s)": [2.77, 2.83, 3.19]}, "own_bonds_Å": {"Al1–I3": 2.51}, "bader_charge_e": -0.12, "bader_charges_e": {"Al1": 0.98, "I2": -0.38, "I3": -0.72}, "work_function_eV": {"clean": 4.45, "with_it": 4.82}, "d_band_centre_of_the_bonded_atoms_when_clean_eV": -0.18, "largest_move_of_a_slab_atom_Å": 0.15, "wavenumbers_cm-1": "23i 15 16 71 86 94 122 146 410", "structure_Å": "Al1 0.00 0.00 1.64; I2 4.01 1.22 1.74; I3 -1.00 -0.68 3.84; Mo(s) 0.96 -1.49 -0.68; Mo(s) -1.04 0.37 -0.79; Mo(s) 1.83 0.89 0.06; Mo(s) -0.03 2.67 0.07; Mo(s) 4.01 1.68 -1.43; Mo(s) 4.01 -1.04 0.03"}}, "notes": ["Whatever has over nine atoms other than H, or touched its own image, is in a wider cell than the rest. Each energy is taken against its own cell's clean slab.", "In rev-vdW-DF2, optB88-vdW the top lies below the reactants or the products, so the barrier is only the rise to the higher of those."], "run_times": ["a search for a fragment's poses with the learned potential PET-MAD (69 atoms): 357 s on 16 vCPUs (AMD EPYC).", "a search for a step's saddles with the learned potential PET-MAD (69 atoms): 342 s on 16 vCPUs (AMD EPYC).", "rev-vdW-DF2 search for a saddle and its ends in our DFT code, with the learned potential PET-MAD choosing the steps, 2 runs (69 atoms): 649 to 1,609 s each on 16 vCPUs (AMD EPYC, Intel Xeon).", "rev-vdW-DF2 relaxation of a slab in our DFT code (66 atoms): 29 s on 16 vCPUs (AMD EPYC).", "rev-vdW-DF2 single point on a slab in our DFT code, with a search for lower electronic states, 3 runs (66 to 69 atoms): 16 to 307 s each on 16 vCPUs (AMD EPYC).", "r²SCAN+rVV10 single point on a slab in our DFT code, with a search for lower electronic states, 2 runs (66 to 69 atoms): 117 to 169 s each on 16 vCPUs (AMD EPYC).", "optB88-vdW single point on a slab in our DFT code, with a search for lower electronic states, 2 runs (66 to 69 atoms): 36 to 69 s each on 16 vCPUs (AMD EPYC, Intel Xeon).", "RPBE single point on a slab in our DFT code, with a search for lower electronic states, 2 runs (66 to 69 atoms): 34 to 45 s each on 16 vCPUs (AMD EPYC).", "searches for saddles and their ends with a learned potential, and not DFT (69 atoms): 24 s on one shared H100.", "rev-vdW-DF2 force constants of an adsorbate by finite differences in our DFT code (69 atoms): 297 s on 16 vCPUs (AMD EPYC)."]}